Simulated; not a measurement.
{"formula": "PdInSn2", "space_group": "P2_1/m", "property": "optical response and colour of a metal", "method": {"name": "r²SCAN", "program": "dft", "known_error": "In our tests on 21 metals, its reflectance near 633 nm missed the measured one by 4 percentage points in the median, but by 19 to 28 in copper, TiN and AuAl₂, and in an earlier test by 38 in VN."}, "notes": ["The spectrum is that of independent particles, without local fields or spin–orbit coupling. The free electrons' damping isn't calculated, but taken as 0.1 eV. The transitions between bands are smeared by 0.1 eV, and their lifetimes, which would smooth peaks and dips, are left out.", "A reflectance is a flat surface's at normal incidence, and the colour is that of its mirror reflection in daylight. They and ε are means over polarisations. The film is free-standing and has that mean ε, and the sunlight is AM1.5G. The sphere is far smaller than the wavelength, and a value for a range is a mean over photon energy.", "The lowest plasmon is taken as the first energy at which ε₁ rises through zero with an ε₂ under 2, or under 5 if that zero is sharp. The strongest peak of energy loss can lie far higher. Over 8 eV ε₁ often grazes zero, so the plasmon can be many eV wide, and another zero could have counted. Its energy hasn't been tested against measurement.", "The remaining notes are on the crystal's structure and ground state.", "r²SCAN puts grey tin, the reference for Sn, about 0.1 eV per atom too far below white tin, the metal (against the real difference in Mehl et al., arXiv:2010.07168). So a metal's formation energy can be about 0.1 eV too high for each Sn atom, as our fit to measured intermetallics also finds, with a wide scatter. That changes its energy above the hull only where elemental Sn is a competing phase."], "values": {"unscreened_plasma_energy_of_free_electrons_eV": 5.88, "least_unscreened_plasma_energy_over_polarisations_eV": 5.53, "polarisation_of_plasmon_and_onset": "in the direction in which the crystal conducts best", "lowest_plasmon_eV": 12.72, "interband_onset_eV": null, "reflectance_percent": {"450 nm": 71, "550 nm": 70, "633 nm": 71, "650 nm": 72}, "permittivity_at_633_nm": {"ε1": -18, "ε2": 27}, "interband_ε2": {"0.5 eV": 103, "0.75 eV": 72, "1 eV": 55, "1.25 eV": 45, "1.5 eV": 37, "2 eV": 26, "3 eV": 12, "5 eV": 5.5}, "plasmonic_quality_−ε1/ε2_at_633_nm": 0.64, "colour_CIELAB": {"L*": 87, "a*": 0, "b*": 0, "C*": 0}, "sunlight_absorbed_by_an_opaque_piece_percent": 27, "daylight_through_a_10_nm_film_percent": 15, "width_of_hyperbolic_range_eV": 0.0, "absorption_of_a_small_sphere_in_water_um2_per_um3": {"400 to 700 nm": 10, "700 to 1350 nm": 3.1}, "mean_interband_ε2_from_800_to_2500_nm": 59}, "structure": {"cell": {"a": 4.252, "b": 8.649, "c": 5.221, "beta": 107.59}, "sites": [["Pd", "2e", 0.2682, 0.25, 0.4603], ["In", "2e", 0.9458, 0.25, 0.8785], ["Sn", "4f", 0.3281, 0.5477, 0.7128]], "relaxed_in": "r²SCAN", "starting_structure": "a calculated one from the Alexandria database"}, "ground_state": {"method": "r²SCAN", "program": "dft", "energy_above_hull_meV_per_atom": 135, "magnetic_order": "none"}, "notes_on_the_results": {"notes": ["The free electrons' plasma energy is 5.88 eV (6.3 at 8° from c, 5.8 nearly perpendicular to the bc plane and 5.5 along b). The plasmon is given for light polarised in the direction in which the crystal conducts best. With the transitions between bands, the lowest plasmon lies at 12.72 eV, where that polarisation's ε₁ rises through zero and ε₂, with the free electrons' part, is 0.56.", "For light polarised in the direction in which the crystal conducts best, the ε₂ of the transitions between bands is already over 1 at 0.3 eV, the lowest energy that is looked at, so no onset is given. A clear window, in which it stays under 1 just above the plasmon, is looked for only where the plasmon lies under 5 eV.", "At 633 nm, by axis, ε is −30 + 27i at 34° from c, −12 + 29i at 17° from a and −11 + 26i along b. Depending on the polarisation, the reflectance runs from 66 to 80%, a contrast of 14 points.", "The absorption of a small sphere of it in water has no strong, clear peak between 0.5 and 5 eV, but rises to 84 μm² per μm³ by 5 eV. The sphere's plasmon needs ε₁ near −3.5 and a small ε₂."]}, "run_times": {"this_property": ["r²SCAN single point with independent-particle optics (8 atoms, 324 k-points, 124 bands, k·p interpolation between the k-points): 4.8 min on 4 vCPUs (Intel Xeon)."]}}